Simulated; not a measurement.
{"material": "amorphous SiO₂/largely crystalline HfO₂ with an oxide layer of 75% Sr and 25% Te", "family": "dipole layers between amorphous silica and largely crystalline hafnia", "design": {"dopant": "Te", "codopant": "Sr", "share": 75}, "added_cations_1e14_per_cm2": {"Sr": 5.44, "Te": 1.81}, "method": "Learned potentials made this structure. NEP89 quenched the two films, and PET-MAD relaxed them, and then, with every mass set to 25 u, melted the middle of the stack at 5000 K, held it at 3200 K for 4.5 ps, cooled it to 1400 K in 9 ps and then to 100 K, and relaxed it. r²SCAN at 500 eV (PAW, Γ point, dipole correction) then relaxed it for up to 12 steps, towards 0.12 eV/Å. Atoms tagged 0 stayed where the potentials put them, and those tagged 2 moved as one body. The undoped stacks' and crystalline oxides' values were calculated beforehand in the DFT code, with the same PAW files. A threshold shift is the vacuum step of a blank, which is the same stack with a layer of HfO₂, less this stack's.", "check_against_measurements": "This method missed its check: for six elements, differences between mean shifts were 0.32 V off, where 0.25 was allowed and predicting no change gives 0.44. That supports a large change's direction, and not its size. The other quantities are unchecked. Measured with Sr alone, in other stacks: the most negative of five caps of unknown dose (Kirsch et al., Applied Physics Letters, 2008), whose shifts were 0.25 to 0.6 V in size (Sivasubramani et al., VLSI Symposium 2007). No measured shift was compared for Te.", "limits": "There is no silicon channel, gate metal or fixed charge, and the layer was put at the interface by hand. The potentials have no explicit long-range electrostatics. PET-MAD's energies favour large dipoles more than r²SCAN's do, so it probably exaggerates differences between layers. The slab's free faces can set its gap. The melt's height is fixed by an assumed volume for each oxide, which the added thickness mostly repeats.", "note": "This is one small glass. Its step scatters from glass to glass by 0.6 to 1.2 V, depending on the layer, so only the mean of many is a prediction. A state's shares are as the DFT code divides it among the atoms, and another division would give other shares.", "zero_of_the_shifts": "The blank only adds HfO₂ to HfO₂, which should shift nothing, yet its vacuum step lies 0.26 ± 0.05 V from that of the stack with no layer, for an unknown cause. So the zero of these shifts is unsure by about that much, and those from the blank were mostly more negative than the measured ones.", "threshold_shift_of_all_cells_V": {"mean": -1.175, "standard_error": 0.09, "cells": 128, "mean_from_the_stack_with_no_layer": -0.911}, "r2SCAN": {"vacuum_step_hafnia_less_silica_eV": -1.069, "slab_gap_eV": 4.005, "highest_filled_state_shares": {"Si": 0.01, "O": 0.9, "Hf": 0.04, "Sr": 0.01, "Te": 0.04}, "lowest_empty_state_shares": {"Si": 0.01, "O": 0.48, "Hf": 0.09, "Sr": 0.04, "Te": 0.39}, "threshold_shift_V": -0.35, "largest_force_left_eV_per_angstrom": 0.107, "dopants": {"Sr": {"effective_coordination_number": 5.44, "oxygen_bond_angstrom": 2.569, "share_of_its_oxygens_on_Si": 0.62, "share_of_its_oxygens_on_Hf": 0.41}, "Te": {"effective_coordination_number": 3.37, "oxygen_bond_angstrom": 1.938, "share_of_its_oxygens_on_Si": 0.38, "share_of_its_oxygens_on_Hf": 0.38}}, "Si_O_Si_bridges": 43, "oxygens_on_one_Si": 11, "O_O_bonds": 0}, "structure_from_the_learned_potentials": {"cell_angstrom": [10.5, 10.5, 29.0], "elements": "Si O O Si Si Si Si O O Si Si O Si O O O O O O Si O O Si O O O O Si O Si O Si O O O O O O Si O O O Si O Si O Si Si O Si O Si Si O O Si O O O O O O O Si O Si O O O O O O O O O Hf Hf Hf O O O Hf O Hf O Hf O Hf Hf Hf O O O Hf O O Hf Hf O O Hf Hf O O O Hf O O Hf O O Hf O O O O O Hf Hf O O Hf O O Hf O O Hf Hf O O O O O O O O O O O Hf O O O Sr Te Sr O O Sr O O Sr O O O O Sr Te O O Sr", "tags": "000110000011010101110110011001011111011101001111100011011110010010101010121212222212222122112112112121211122111211212122112212222111211211211122111111111111111111", "positions_angstrom": [[0.76, 0.581, 5.73], [4.452, 4.374, 7.896], [8.65, 3.185, 6.619], [3.324, 3.059, 13.175], [9.733, 5.11, 10.227], [4.683, 7.5, 6.429], [5.706, 1.906, 5.822], [0.191, 9.733, 6.436], [2.17, 0.05, 5.077], [8.631, 1.666, 6.03], [4.909, 9.052, 10.588], [4.232, 7.575, 10.231], [9.533, 9.768, 7.579], [9.138, 1.927, 15.4], [4.379, 6.017, 5.816], [9.908, 4.935, 13.325], [1.183, 1.844, 6.655], [1.495, 0.792, 10.652], [9.915, 6.775, 10.162], [8.094, 1.675, 14.198], [5.341, 3.475, 5.558], [5.462, 9.957, 9.274], [2.173, 6.072, 15.569], [3.704, 10.429, 7.332], [3.813, 7.754, 7.785], [3.652, 9.924, 11.216], [1.364, 6.746, 11.981], [9.352, 4.511, 7.223], [2.787, 3.875, 5.919], [1.047, 5.174, 12.638], [4.206, 8.718, 5.439], [6.126, 3.893, 14.334], [10.28, 9.884, 9.0], [4.745, 3.848, 13.487], [0.822, 0.437, 14.274], [8.374, 4.736, 11.128], [7.197, 1.58, 5.279], [6.056, 8.662, 11.594], [3.286, 4.277, 9.065], [7.157, 9.778, 16.671], [8.646, 0.603, 7.272], [4.082, 4.121, 10.412], [1.56, 3.396, 6.866], [2.054, 3.38, 8.412], [3.078, 7.261, 9.109], [0.442, 4.592, 11.111], [0.728, 7.587, 10.754], [3.096, 0.95, 10.849], [1.752, 8.048, 9.578], [7.62, 7.162, 7.578], [9.89, 1.242, 5.037], [4.726, 0.668, 8.362], [8.612, 4.196, 12.674], [2.194, 3.983, 12.537], [8.622, 8.436, 7.575], [0.07, 0.001, 10.524], [7.179, 6.914, 9.104], [3.844, 1.428, 9.493], [3.522, 1.801, 12.142], [9.582, 4.357, 8.819], [0.354, 4.46, 6.587], [0.26, 9.026, 11.372], [4.675, 0.869, 5.102], [4.265, 4.461, 6.271], [9.206, 0.58, 10.985], [3.661, 10.243, 5.707], [2.574, 5.76, 9.042], [8.454, 5.859, 6.994], [3.458, 5.269, 16.184], [5.608, 1.663, 7.439], [6.628, 2.363, 14.644], [6.298, 7.531, 6.691], [3.765, 10.085, 15.273], [6.523, 1.609, 23.961], [5.741, 7.714, 16.126], [5.085, 1.608, 22.435], [3.232, 9.107, 16.757], [10.341, 5.103, 22.431], [6.197, 10.357, 22.148], [8.968, 5.102, 23.899], [3.672, 6.863, 21.956], [10.335, 1.607, 22.432], [2.81, 2.435, 14.588], [5.083, 8.609, 22.441], [3.67, 10.361, 21.953], [7.67, 10.356, 23.533], [8.93, 3.348, 21.948], [3.515, 7.054, 19.921], [7.673, 6.855, 23.534], [7.674, 3.352, 23.531], [2.426, 1.542, 20.158], [1.192, 8.773, 16.971], [3.712, 8.613, 23.913], [0.566, 4.997, 18.43], [10.046, 5.087, 20.295], [8.923, 6.858, 21.949], [3.687, 10.423, 19.786], [8.779, 10.403, 19.85], [1.271, 8.608, 23.96], [9.479, 3.772, 18.088], [2.42, 6.858, 23.538], [8.622, 3.302, 19.826], [6.206, 3.356, 22.14], [6.871, 6.456, 18.177], [2.528, 0.225, 18.068], [3.717, 3.242, 19.792], [0.957, 3.355, 22.14], [6.529, 5.104, 23.961], [1.083, 1.504, 18.647], [4.829, 9.962, 18.067], [4.268, 7.251, 18.044], [2.422, 3.355, 23.534], [6.247, 4.683, 15.744], [2.344, 8.811, 19.862], [0.95, 6.857, 22.147], [4.916, 8.579, 20.297], [0.948, 10.358, 22.147], [8.362, 6.609, 19.81], [2.418, 10.359, 23.537], [8.964, 8.607, 23.904], [9.686, 6.804, 18.296], [6.138, 8.4, 18.074], [3.713, 1.608, 23.91], [3.679, 3.354, 21.952], [5.1, 5.42, 17.245], [6.198, 6.858, 22.15], [1.277, 5.105, 23.96], [10.334, 8.608, 22.433], [5.09, 5.105, 22.437], [0.882, 5.69, 16.546], [7.214, 4.718, 13.392], [9.981, 8.604, 20.388], [8.92, 10.358, 21.946], [1.736, 6.498, 19.158], [1.905, 3.543, 18.784], [6.524, 8.607, 23.964], [4.926, 1.61, 20.208], [2.708, 7.596, 15.376], [1.271, 1.611, 23.962], [10.115, 1.684, 20.268], [0.678, 8.281, 18.788], [7.7, 1.521, 19.249], [3.717, 5.106, 23.906], [8.964, 1.602, 23.906], [2.442, 9.243, 13.506], [0.822, 2.225, 14.842], [9.74, 9.991, 15.939], [4.333, 5.174, 20.237], [7.463, 4.863, 20.092], [8.082, 8.949, 10.494], [7.633, 8.73, 19.417], [0.956, 1.889, 16.675], [8.75, 5.832, 16.022], [8.326, 7.976, 14.972], [1.605, 5.646, 14.137], [7.916, 0.091, 14.038], [8.584, 2.598, 12.914], [5.891, 5.621, 10.733], [6.717, 8.962, 14.923], [10.195, 10.33, 18.447], [4.855, 3.629, 18.114], [6.036, 1.543, 17.346]]}, "structure_after_r2SCAN": {"cell_angstrom": [10.5, 10.5, 29.0], "elements": "Si O O Si Si Si Si O O Si Si O Si O O O O O O Si O O Si O O O O Si O Si O Si O O O O O O Si O O O Si O Si O Si Si O Si O Si Si O O Si O O O O O O O Si O Si O O O O O O O O O Hf Hf Hf O O O Hf O Hf O Hf O Hf Hf Hf O O O Hf O O Hf Hf O O Hf Hf O O O Hf O O Hf O O Hf O O O O O Hf Hf O O Hf O O Hf O O Hf Hf O O O O O O O O O O O Hf O O O Sr Te Sr O O Sr O O Sr O O O O Sr Te O O Sr", "tags": "000110000011010101110110011001011111011101001111100011011110010010101010121212222212222122112112112121211122111211212122112212222111211211211122111111111111111111", "positions_angstrom": [[0.76, 0.581, 5.73], [4.452, 4.374, 7.896], [8.65, 3.185, 6.619], [3.228, 3.148, 13.116], [9.633, 5.184, 10.189], [4.683, 7.5, 6.429], [5.706, 1.906, 5.822], [0.191, 9.733, 6.436], [2.17, 0.05, 5.077], [8.631, 1.666, 6.03], [4.88, 9.074, 10.59], [4.154, 7.624, 10.239], [9.533, 9.768, 7.579], [9.006, 2.032, 15.222], [4.379, 6.017, 5.816], [9.788, 5.03, 13.261], [1.183, 1.844, 6.655], [1.498, 0.808, 10.641], [9.857, 6.84, 10.097], [7.898, 1.826, 14.075], [5.341, 3.475, 5.558], [5.455, 9.961, 9.275], [1.911, 6.204, 15.492], [3.704, 10.429, 7.332], [3.813, 7.754, 7.785], [3.66, 9.98, 11.224], [1.309, 6.77, 11.909], [9.352, 4.511, 7.223], [2.787, 3.875, 5.919], [0.948, 5.209, 12.567], [4.206, 8.718, 5.439], [5.971, 4.086, 14.293], [10.247, 9.915, 9.009], [4.618, 4.0, 13.416], [0.699, 0.528, 14.235], [8.254, 4.879, 11.075], [7.197, 1.58, 5.279], [6.03, 8.64, 11.572], [3.279, 4.29, 9.06], [6.841, 9.997, 16.506], [8.646, 0.603, 7.272], [4.059, 4.144, 10.412], [1.56, 3.396, 6.866], [2.054, 3.38, 8.412], [3.039, 7.279, 9.089], [0.32, 4.638, 11.072], [0.683, 7.621, 10.692], [3.098, 0.999, 10.842], [1.698, 8.068, 9.503], [7.62, 7.162, 7.578], [9.89, 1.242, 5.037], [4.726, 0.668, 8.362], [8.471, 4.338, 12.622], [2.088, 4.012, 12.418], [8.622, 8.436, 7.575], [0.059, 0.041, 10.523], [7.166, 6.927, 9.097], [3.856, 1.452, 9.484], [3.494, 1.864, 12.128], [9.582, 4.357, 8.819], [0.354, 4.46, 6.587], [0.261, 9.058, 11.351], [4.675, 0.869, 5.102], [4.265, 4.461, 6.271], [9.212, 0.621, 11.022], [3.661, 10.243, 5.707], [2.562, 5.772, 9.022], [8.454, 5.859, 6.994], [3.166, 5.446, 16.2], [5.608, 1.663, 7.439], [6.488, 2.568, 14.625], [6.298, 7.531, 6.691], [3.516, 10.205, 15.124], [6.153, 1.863, 23.805], [5.422, 7.934, 15.989], [4.715, 1.862, 22.279], [2.926, 9.281, 16.617], [9.97, 5.358, 22.275], [5.827, 10.611, 21.992], [8.598, 5.356, 23.743], [3.301, 7.118, 21.8], [9.965, 1.862, 22.276], [2.687, 2.56, 14.531], [4.712, 8.864, 22.285], [3.299, 10.615, 21.797], [7.3, 10.611, 23.377], [8.559, 3.602, 21.792], [3.163, 7.3, 19.77], [7.303, 7.11, 23.377], [7.304, 3.607, 23.375], [2.074, 1.765, 19.998], [0.882, 8.964, 16.814], [3.342, 8.867, 23.757], [0.244, 5.231, 18.287], [9.703, 5.341, 20.135], [8.553, 7.112, 21.792], [3.348, 10.654, 19.631], [8.453, 10.664, 19.686], [0.901, 8.862, 23.804], [9.111, 4.059, 17.914], [2.05, 7.112, 23.382], [8.277, 3.554, 19.66], [5.836, 3.61, 21.984], [6.559, 6.706, 18.057], [2.186, 0.421, 17.916], [3.372, 3.473, 19.649], [0.587, 3.61, 21.984], [6.159, 5.358, 23.805], [0.762, 1.724, 18.478], [4.5, 10.19, 17.914], [3.964, 7.489, 17.91], [2.052, 3.61, 23.378], [5.982, 4.892, 15.692], [1.998, 9.049, 19.731], [0.579, 7.112, 21.991], [4.563, 8.83, 20.147], [0.577, 10.613, 21.991], [8.041, 6.863, 19.667], [2.048, 10.613, 23.381], [8.594, 8.862, 23.747], [9.366, 7.062, 18.145], [5.82, 8.643, 17.937], [3.343, 1.862, 23.753], [3.308, 3.608, 21.796], [4.826, 5.616, 17.21], [5.828, 7.113, 21.993], [0.906, 5.359, 23.804], [9.964, 8.863, 22.277], [4.719, 5.359, 22.28], [0.556, 5.886, 16.387], [7.099, 4.9, 13.38], [9.635, 8.864, 20.228], [8.55, 10.613, 21.79], [1.403, 6.743, 18.992], [1.566, 3.791, 18.674], [6.154, 8.861, 23.807], [4.571, 1.84, 20.074], [2.405, 7.734, 15.264], [0.901, 1.865, 23.806], [9.764, 1.934, 20.101], [0.349, 8.537, 18.64], [7.364, 1.772, 19.075], [3.347, 5.361, 23.749], [8.593, 1.857, 23.75], [2.21, 9.299, 13.376], [0.683, 2.341, 14.684], [9.462, 10.112, 15.754], [3.988, 5.422, 20.054], [7.13, 5.115, 19.944], [8.046, 9.01, 10.482], [7.299, 8.993, 19.272], [0.766, 2.217, 16.534], [8.44, 6.025, 15.942], [8.002, 8.15, 14.858], [1.527, 5.642, 14.055], [7.63, 0.265, 13.881], [8.343, 2.739, 12.773], [5.822, 5.703, 10.743], [6.408, 9.139, 14.789], [9.864, 10.572, 18.266], [4.568, 3.802, 18.012], [5.695, 1.749, 17.173]]}, "run_times": ["melt and quench of 2 cells with the learned potential PET-MAD, 64 runs (162 atoms): 2,706 to 5,179 s each on 4 vCPUs (AMD EPYC, Intel Xeon).", "r²SCAN relaxation, 128 runs (162 atoms): 121 to 1,333 s each on 16 vCPUs (AMD EPYC, Intel Xeon).", "HSE06 single point, 4 runs (162 atoms): 609 to 1,243 s each on 16 vCPUs (AMD EPYC, Intel Xeon)."]}